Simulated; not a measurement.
{"formula": "Ta2Nb2Pd", "space_group": "I4/mmm", "property": "electric field gradients and quadrupole couplings", "method": {"name": "r²SCAN", "program": "our DFT code", "known_error": "In our tests on 74 crystals, 83 quadrupole couplings of various elements lay typically 10% from the measured ones, and within 25% four times in five, though small ones can be far off."}, "notes": ["The gradients are for atoms at rest. Vzz is the tensor's principal value of largest size. A coupling is the size of eQVzz/h, for the isotope's tabulated quadrupole moment Q (Stone, IAEA, INDC(NDS)-0833, 2021).", "Spin–orbit coupling is left out, which can move the gradients at and beside Ta. In our tests it moved some heavy elements' by next to nothing, and Bi's in Bi₂Se₃ by over half.", "The gradient at Pd is what is left of large parts that cancel. In our repeats of gradients over 0.3 × 10²¹ V/m² that passed our other checks, our DFT code's and VASP's sizes differed by over a quarter at 3 of 36 sites of Pd and 12 of 55 of Pt."], "caution": "Some of these results are doubtful; see the notes after them.", "values": {"sites": {"Ta": {"Vzz_1e21_V_per_m2": 8.2, "asymmetry": 0.0, "isotope": "181Ta", "quadrupole_coupling_size_MHz": 629, "highest_NQR_line_MHz": 135}, "Nb": {"Vzz_1e21_V_per_m2": 2.92, "asymmetry": 0.0, "Vzz_axis": "along c", "isotope": "93Nb", "quadrupole_coupling_size_MHz": 22.6, "highest_NQR_line_MHz": 3.77}, "Pd": {"Vzz_1e21_V_per_m2": -6.93, "asymmetry": 0.0, "isotope": "105Pd", "quadrupole_coupling_size_MHz": 111, "highest_NQR_line_MHz": 33.2}}}, "structure": {"cell": {"a": 3.294, "c": 16.008}, "sites": [["Ta", "4e", 0, 0, 0.401], ["Nb", "4e", 0, 0, 0.1999], ["Pd", "2a", 0, 0, 0]], "relaxed_in": "r²SCAN", "starting_structure": "a calculated one from the Alexandria database"}, "ground_state": {"method": "r²SCAN", "program": "our DFT code", "energy_above_hull_meV_per_atom": 70, "magnetic_order": "none"}, "notes_on_the_results": {"notes": ["By Löwdin's projections, Nb's d orbitals hold 4.45 electrons, and dxy + dx²−y² − (dxz + dyz)/2 − dz² is +0.01, with z along the axis of Vzz. These counts move charge from anions to cations, so they compare only between sites with like neighbours, and to about 0.03 electron. A positive imbalance makes Vzz more positive, but uneven p orbitals, which aren't counted, often outweigh it.", "At Ta and Pd, a coarser mesh of k-points may change the gradient by up to a quarter, or by 0.04 × 10²¹ V/m² where it is small."]}, "run_times": {"this_property": ["Our DFT code, r²SCAN single point with electric field gradients (5 atoms, 5,400 k-points): 9 s on 16 vCPUs (Intel Xeon).", "Our DFT code, r²SCAN single point with electric field gradients (5 atoms, 2,304 k-points): 23 s on 4 vCPUs (Intel Xeon).", "Our DFT code, r²SCAN single point (5 atoms, 1,125 k-points): 19 s on 4 vCPUs (Intel Xeon).", "Together these used 5.2 vCPU-minutes."]}}